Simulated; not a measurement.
{"material": "amorphous SiO₂/largely crystalline HfO₂ with an oxide layer of 50% Ga and 50% Sn", "family": "dipole layers between amorphous silica and largely crystalline hafnia", "design": {"dopant": "Sn", "codopant": "Ga", "share": 50}, "added_cations_1e14_per_cm2": {"Ga": 3.63, "Sn": 3.63}, "method": "Learned potentials made this structure. NEP89 quenched the two films, and PET-MAD relaxed them, and then, with every mass set to 25 u, melted the middle of the stack at 5000 K, held it at 3200 K for 4.5 ps, cooled it to 1400 K in 9 ps and then to 100 K, and relaxed it. r²SCAN at 500 eV (PAW, Γ point, dipole correction) then relaxed it for up to 12 steps, towards 0.12 eV/Å. Atoms tagged 0 stayed where the potentials put them, and those tagged 2 moved as one body. The undoped stacks' and crystalline oxides' values were calculated beforehand in the DFT code, with the same PAW files. A threshold shift is the vacuum step of a blank, which is the same stack with a layer of HfO₂, less this stack's.", "check_against_measurements": "This method missed its check: for six elements, differences between mean shifts were 0.32 V off, where 0.25 was allowed and predicting no change gives 0.44. That supports a large change's direction, and not its size. The other quantities are unchecked. No measured shift was compared for Ga. No measured shift was compared for Sn.", "limits": "There is no silicon channel, gate metal or fixed charge, and the layer was put at the interface by hand. The potentials have no explicit long-range electrostatics. PET-MAD's energies favour large dipoles more than r²SCAN's do, so it probably exaggerates differences between layers. The slab's free faces can set its gap. The melt's height is fixed by an assumed volume for each oxide, which the added thickness mostly repeats.", "note": "This is one small glass. Its step scatters from glass to glass by 0.6 to 1.2 V, depending on the layer, so only the mean of many is a prediction. A state's shares are as the DFT code divides it among the atoms, and another division would give other shares.", "zero_of_the_shifts": "The blank only adds HfO₂ to HfO₂, which should shift nothing, yet its vacuum step lies 0.26 ± 0.05 V from that of the stack with no layer, for an unknown cause. So the zero of these shifts is unsure by about that much, and those from the blank were mostly more negative than the measured ones.", "threshold_shift_of_all_cells_V": {"mean": 0.035, "standard_error": 0.071, "cells": 122, "mean_from_the_stack_with_no_layer": 0.296}, "r2SCAN": {"vacuum_step_hafnia_less_silica_eV": -2.099, "slab_gap_eV": 3.626, "highest_filled_state_shares": {"O": 0.96, "Si": 0.01, "Hf": 0.0, "Ga": 0.0, "Sn": 0.03}, "lowest_empty_state_shares": {"O": 0.51, "Si": 0.01, "Hf": 0.36, "Ga": 0.06, "Sn": 0.06}, "threshold_shift_V": 0.481, "largest_force_left_eV_per_angstrom": 0.119, "dopants": {"Ga": {"effective_coordination_number": 4.33, "oxygen_bond_angstrom": 1.884, "share_of_its_oxygens_on_Si": 0.29, "share_of_its_oxygens_on_Hf": 0.65}, "Sn": {"effective_coordination_number": 4.83, "oxygen_bond_angstrom": 1.991, "share_of_its_oxygens_on_Si": 0.6, "share_of_its_oxygens_on_Hf": 0.35}}, "Si_O_Si_bridges": 38, "oxygens_on_one_Si": 20, "O_O_bonds": 0}, "structure_from_the_learned_potentials": {"cell_angstrom": [10.5, 10.5, 29.0], "elements": "O O O O O O Si Si O Si Si O Si Si O O O Si O O O O O Si O Si O O O O O O Si O O Si Si Si O Si O O O O Si O O O Si O O Si Si Si O Si O O O Si O Si O O O Si O O O Si O O O Hf O Hf O O Hf O O O O O Hf Hf O O O O O O Hf O Hf O O O O Hf O O O O O O Hf Hf Hf Hf O O Hf O O O Hf Hf O O O Hf O O O Hf Hf Hf O Hf O O O Hf Hf O O Hf O O O O O Hf O O O Ga Sn Ga O Sn O Ga Ga O O O O O O Sn O Sn O O", "tags": "0100101101011100000011111000011001011101100101010000111000100011111111112112211222121222121121121111222111121211222221222121222221211211121121111111111111111111111111", "positions_angstrom": [[6.141, 8.973, 7.444], [7.592, 1.481, 15.776], [9.391, 1.949, 9.204], [10.166, 5.298, 6.398], [0.793, 7.753, 10.036], [6.963, 2.756, 8.557], [8.348, 3.215, 9.344], [3.45, 8.528, 15.182], [1.742, 6.793, 5.626], [4.104, 8.776, 10.708], [8.683, 5.002, 7.004], [8.937, 0.323, 11.304], [8.12, 3.564, 12.522], [0.996, 6.768, 15.898], [5.403, 3.307, 6.599], [3.148, 7.397, 7.803], [1.824, 9.548, 8.127], [3.17, 6.574, 6.398], [3.683, 3.306, 8.577], [4.172, 9.455, 9.194], [4.894, 9.657, 11.864], [8.344, 2.093, 13.084], [9.104, 6.454, 11.472], [1.278, 3.111, 11.867], [4.734, 7.33, 10.401], [0.199, 6.823, 6.148], [8.494, 9.266, 6.72], [4.538, 7.1, 5.67], [6.724, 8.22, 5.149], [0.334, 1.867, 12.276], [5.423, 1.83, 11.245], [7.877, 6.436, 6.783], [0.592, 8.653, 8.714], [3.691, 1.952, 13.696], [10.077, 9.801, 9.198], [9.037, 0.403, 9.686], [1.181, 7.928, 11.611], [9.497, 1.082, 12.617], [7.638, 0.006, 8.958], [7.535, 6.761, 11.664], [4.718, 8.055, 14.317], [3.407, 5.007, 6.65], [8.854, 4.558, 8.578], [0.995, 6.457, 12.312], [5.357, 8.448, 6.087], [6.698, 3.941, 13.151], [4.016, 9.436, 6.429], [6.799, 6.437, 13.171], [8.147, 7.855, 5.938], [7.968, 3.675, 6.319], [6.979, 1.038, 6.611], [7.304, 10.127, 7.432], [6.156, 5.164, 14.067], [5.286, 5.866, 10.041], [4.439, 4.834, 10.938], [4.506, 4.257, 7.566], [0.11, 7.644, 7.55], [5.345, 5.358, 8.479], [2.687, 8.53, 11.462], [3.329, 9.028, 7.878], [9.567, 7.525, 5.17], [6.842, 2.643, 6.947], [8.071, 3.504, 10.9], [9.676, 0.311, 14.044], [4.561, 5.17, 13.963], [6.278, 0.561, 15.595], [0.414, 4.257, 11.056], [3.809, 8.782, 16.739], [6.832, 5.902, 10.502], [10.266, 5.431, 11.996], [2.829, 9.95, 14.677], [10.164, 7.132, 15.089], [10.396, 3.516, 23.849], [4.971, 6.498, 19.729], [10.413, 10.263, 20.151], [10.394, 10.207, 22.324], [5.144, 9.088, 22.036], [6.816, 5.698, 20.238], [3.592, 3.772, 18.465], [5.144, 6.366, 21.837], [5.145, 3.837, 22.027], [6.892, 3.517, 23.847], [3.094, 3.421, 15.879], [8.644, 9.092, 22.031], [5.637, 1.74, 19.743], [6.894, 4.955, 22.317], [10.396, 6.323, 23.789], [10.392, 1.073, 23.801], [8.859, 0.249, 18.092], [1.643, 9.087, 22.032], [10.125, 5.076, 20.047], [3.397, 5.107, 20.147], [1.643, 7.614, 23.421], [1.712, 10.058, 18.282], [1.134, 3.489, 16.598], [8.645, 3.842, 22.035], [4.877, 1.201, 16.068], [0.919, 7.263, 17.505], [9.339, 4.536, 13.041], [8.612, 6.53, 19.688], [5.152, 1.116, 21.84], [8.644, 6.369, 21.834], [3.391, 8.763, 23.851], [8.382, 8.17, 18.54], [3.105, 7.553, 19.473], [4.886, 5.519, 17.994], [3.004, 1.245, 15.463], [1.644, 2.368, 23.426], [10.392, 9.069, 18.298], [5.143, 7.616, 23.424], [10.135, 9.591, 16.269], [5.584, 3.163, 18.217], [10.396, 4.953, 22.318], [3.395, 6.32, 23.793], [1.648, 6.364, 21.835], [10.392, 8.764, 23.848], [3.394, 10.201, 22.323], [3.708, 9.287, 18.6], [6.893, 6.323, 23.792], [6.894, 8.765, 23.85], [8.645, 1.121, 21.84], [1.765, 1.146, 19.655], [1.646, 3.834, 22.031], [5.57, 8.267, 19.037], [3.395, 3.514, 23.848], [3.395, 4.953, 22.318], [8.643, 7.619, 23.419], [5.146, 2.369, 23.422], [3.397, 1.072, 23.792], [9.193, 3.541, 18.959], [1.64, 1.114, 21.843], [6.569, 9.679, 16.401], [2.298, 7.386, 15.161], [6.894, 10.207, 22.325], [9.496, 1.008, 16.101], [5.2, 0.286, 18.531], [3.695, 2.42, 19.93], [8.644, 2.369, 23.426], [7.119, 0.002, 20.166], [8.134, 5.147, 18.162], [6.898, 1.074, 23.8], [10.479, 2.248, 19.765], [3.247, 10.356, 20.283], [1.518, 6.302, 19.485], [6.026, 0.2, 13.966], [6.676, 5.033, 15.589], [9.721, 2.88, 17.16], [4.858, 0.908, 12.67], [4.142, 2.986, 10.409], [6.444, 4.687, 17.336], [1.817, 3.887, 13.175], [6.96, 9.579, 18.306], [0.967, 5.178, 15.733], [8.885, 0.918, 19.933], [3.36, 3.887, 14.072], [7.221, 8.329, 11.607], [2.404, 2.391, 10.987], [0.92, 1.719, 15.579], [7.897, 8.674, 14.378], [7.67, 2.466, 19.614], [1.698, 4.683, 18.258], [9.804, 8.812, 14.241], [0.301, 8.939, 12.515], [6.275, 8.706, 13.329], [10.477, 7.575, 19.794], [2.283, 2.18, 17.898]]}, "structure_after_r2SCAN": {"cell_angstrom": [10.5, 10.5, 29.0], "elements": "O O O O O O Si Si O Si Si O Si Si O O O Si O O O O O Si O Si O O O O O O Si O O Si Si Si O Si O O O O Si O O O Si O O Si Si Si O Si O O O Si O Si O O O Si O O O Si O O O Hf O Hf O O Hf O O O O O Hf Hf O O O O O O Hf O Hf O O O O Hf O O O O O O Hf Hf Hf Hf O O Hf O O O Hf Hf O O O Hf O O O Hf Hf Hf O Hf O O O Hf Hf O O Hf O O O O O Hf O O O Ga Sn Ga O Sn O Ga Ga O O O O O O Sn O Sn O O", "tags": "0100101101011100000011111000011001011101100101010000111000100011111111112112211222121222121121121111222111121211222221222121222221211211121121111111111111111111111111", "positions_angstrom": [[6.141, 8.973, 7.444], [7.959, 1.459, 15.682], [9.391, 1.949, 9.204], [10.166, 5.298, 6.398], [0.934, 7.752, 9.995], [6.963, 2.756, 8.557], [8.363, 3.212, 9.333], [3.818, 8.465, 14.939], [1.742, 6.793, 5.626], [4.254, 8.734, 10.673], [8.683, 5.002, 7.004], [8.985, 0.312, 11.295], [8.337, 3.533, 12.508], [1.405, 6.676, 15.697], [5.403, 3.307, 6.599], [3.148, 7.397, 7.803], [1.824, 9.548, 8.127], [3.17, 6.574, 6.398], [3.683, 3.306, 8.577], [4.172, 9.455, 9.194], [5.146, 9.598, 11.762], [8.677, 2.104, 13.1], [9.342, 6.292, 11.218], [1.532, 2.962, 11.796], [4.885, 7.29, 10.383], [0.199, 6.823, 6.148], [8.494, 9.266, 6.72], [4.538, 7.1, 5.67], [6.724, 8.22, 5.149], [0.586, 1.7, 12.156], [5.722, 1.756, 11.056], [7.877, 6.436, 6.783], [0.592, 8.653, 8.714], [4.1, 1.913, 13.539], [10.077, 9.801, 9.198], [9.04, 0.402, 9.674], [1.376, 7.856, 11.551], [9.71, 1.013, 12.554], [7.638, 0.006, 8.958], [7.796, 6.683, 11.441], [5.103, 7.952, 14.132], [3.407, 5.007, 6.65], [8.854, 4.558, 8.578], [1.204, 6.358, 12.195], [5.357, 8.448, 6.087], [6.907, 3.832, 13.161], [4.016, 9.436, 6.429], [7.054, 6.341, 12.932], [8.147, 7.855, 5.938], [7.968, 3.675, 6.319], [6.979, 1.038, 6.611], [7.304, 10.127, 7.432], [6.428, 5.164, 13.948], [5.421, 5.824, 10.031], [4.678, 4.735, 10.965], [4.506, 4.257, 7.566], [0.11, 7.644, 7.55], [5.345, 5.358, 8.479], [2.874, 8.464, 11.467], [3.329, 9.028, 7.878], [9.567, 7.525, 5.17], [6.842, 2.643, 6.947], [8.177, 3.496, 10.9], [9.878, 0.195, 13.955], [4.829, 5.17, 13.924], [6.689, 0.492, 15.423], [0.65, 4.107, 10.998], [4.173, 8.718, 16.499], [7.003, 5.871, 10.315], [10.488, 5.327, 11.86], [3.255, 9.892, 14.396], [10.495, 6.994, 15.019], [10.874, 3.399, 23.623], [5.435, 6.378, 19.502], [10.873, 10.137, 19.941], [10.872, 10.089, 22.098], [5.622, 8.971, 21.811], [7.289, 5.581, 20.015], [4.052, 3.646, 18.228], [5.622, 6.249, 21.612], [5.623, 3.72, 21.802], [7.37, 3.4, 23.621], [3.52, 3.302, 15.727], [9.122, 8.974, 21.805], [6.099, 1.623, 19.518], [7.372, 4.838, 22.092], [10.874, 6.205, 23.563], [10.87, 0.956, 23.575], [9.316, 0.149, 17.9], [2.121, 8.97, 21.806], [10.596, 4.961, 19.831], [3.872, 4.989, 19.924], [2.121, 7.497, 23.195], [2.162, 9.96, 18.072], [1.56, 3.395, 16.392], [9.123, 3.724, 21.809], [5.261, 1.064, 15.891], [1.403, 7.157, 17.308], [9.549, 4.539, 12.965], [9.086, 6.415, 19.466], [5.63, 0.998, 21.614], [9.122, 6.252, 21.609], [3.869, 8.645, 23.625], [8.844, 8.067, 18.349], [3.583, 7.436, 19.249], [5.324, 5.402, 17.781], [3.397, 1.138, 15.275], [2.122, 2.25, 23.2], [10.864, 8.947, 18.099], [5.621, 7.498, 23.198], [10.549, 9.493, 16.094], [6.054, 3.052, 17.99], [10.874, 4.836, 22.092], [3.873, 6.203, 23.567], [2.126, 6.247, 21.609], [10.87, 8.647, 23.622], [3.872, 10.084, 22.097], [4.164, 9.167, 18.372], [7.371, 6.206, 23.566], [7.372, 8.648, 23.624], [9.123, 1.004, 21.614], [2.223, 1.031, 19.434], [2.124, 3.717, 21.805], [6.033, 8.132, 18.775], [3.873, 3.397, 23.622], [3.873, 4.835, 22.092], [9.121, 7.502, 23.194], [5.624, 2.252, 23.196], [3.875, 0.955, 23.566], [9.637, 3.43, 18.774], [2.118, 0.997, 21.617], [7.044, 9.601, 16.191], [2.619, 7.379, 14.897], [7.372, 10.09, 22.099], [9.876, 0.943, 15.944], [5.671, 0.163, 18.32], [4.167, 2.305, 19.697], [9.122, 2.251, 23.2], [7.588, -0.131, 19.951], [8.599, 5.032, 17.947], [7.376, 0.957, 23.574], [10.922, 2.122, 19.559], [3.719, 10.242, 20.055], [1.993, 6.185, 19.255], [6.469, 0.142, 13.779], [7.056, 5.136, 15.433], [10.145, 2.805, 16.972], [5.234, 0.847, 12.517], [4.38, 2.909, 10.321], [6.9, 4.6, 17.13], [2.097, 3.72, 13.104], [7.422, 9.46, 18.09], [1.476, 5.093, 15.526], [9.349, 0.805, 19.721], [3.698, 3.824, 13.906], [7.543, 8.266, 11.403], [2.682, 2.247, 10.942], [1.315, 1.604, 15.403], [8.198, 8.404, 14.207], [8.12, 2.351, 19.433], [2.154, 4.567, 18.048], [10.078, 8.682, 14.194], [0.49, 8.845, 12.456], [6.622, 8.641, 13.124], [10.95, 7.45, 19.579], [2.695, 2.07, 17.7]]}, "run_times": ["melt and quench of 2 cells with the learned potential PET-MAD, 64 runs (166 atoms): 2,485 to 5,979 s each on 4 vCPUs (AMD EPYC, Intel Xeon).", "r²SCAN relaxation, 128 runs (166 atoms): 150 to 1,558 s each on 16 vCPUs (AMD EPYC, Intel Xeon).", "HSE06 single point, 4 runs (166 atoms): 434 to 637 s each on 16 vCPUs (AMD EPYC)."]}